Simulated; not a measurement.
{"formula": "AlN", "crystal": "AlN", "space_group": "P6_3mc", "property": "how much a point defect lowers the lattice thermal conductivity", "of": {"defect": "C on Al's site", "site": "2b (0.3333, 0.6667, 0.0017)", "charge": -1, "unpaired_electrons": 0, "guest's_distance_from_that_site_in_r²SCAN_Å": 0.98, "masses_amu": {"C": 12.0, "Al": 27.0}, "1e20_per_cm3_as_percent_of_the_atoms": 0.1}, "series": ["Defects on Al's site in AlN, at a charge of −1, as scatterers of heat", "C on Al's site in AlN, at each charge, as a scatterer of heat", "C on Al's site in different crystals, at a charge of −1, as a scatterer of heat"], "method": {"programs": "VASP 6.6.1 for the forces, phono3py 4.13 for three-phonon scattering and the Boltzmann equation, FourPhonon 1.3 for four-phonon scattering, and our own scripts for the sum over the three lowest branches, isotope scattering (by Tamura's formula), relaxations, force constants and T-matrix", "steps": ["The defect's spin and starting structure were taken from a separate search of ours in VASP, among several structures. By that search's energies in r²SCAN, set against HSE06's band edges, this is its stable charge for Fermi levels from 4.11 to 5.02 eV above the valence-band top, in a gap of 5.6 eV.", "It was relaxed in r²SCAN in supercells of 72 and 192 sites, and from r²SCAN's structure in HSE06 and in PBEsol in 72, each at that method's own lattice constants, in a uniform background charge. Since one k-point can distort a defect in the small supercell, r²SCAN relaxed it there with 3 symmetric ones, and the force that one alone then leaves was taken out of the other two methods' relaxations. Its distances and stretching constants are given for the large supercell in r²SCAN, and for the small one in the other two.", "In each of those, force constants were calculated for the guest and its first neighbours, and for any far-moved or spin-bearing atoms and their neighbours, by moves of ±0.02 Å, with symmetry used for equivalent atoms. In r²SCAN's small supercell that was done for the nearest 21 atoms, out to about the second neighbours, and every method takes the outer ones' part from there. HSE06 and PBEsol take the change from the small supercell to the large one from r²SCAN. Further out, to about 9 Å, the change in the force constants comes from the defect's strain and the pure crystal's third-order constants.", "Each phonon's rate of scattering is the T-matrix's, which holds to all orders for one defect in an endless crystal (after Mingo and others, 2010). It's averaged over the defect's orientations, multiplied by the concentration, and added to the phonon's other rates. A rate that is given for a frequency is a weighted mean over the phonons within about 12% of it, each scaled to it as the fourth power (or within about 20% and as the square, for the pure crystal's). So near a sharp resonance it can be far from the rate at that very frequency. Mass and bonds interfere, so their separate parts don't add up to the whole. A resonance here is a frequency at which one scattering channel's phase shift rises through an odd multiple of π/2, where that channel scatters as strongly as it can. It may be sharp or very broad, and is counted only if the shift goes on by at least 0.1π before it falls back. The shifts are found with the crystal's spectrum smoothed over about 0.2% of its highest frequency, so a resonance that needs a sharper feature of that spectrum, such as a flat band's edge, isn't counted. In 200 tests on coarser grids of frequencies and wavevectors, 96% gave the same result within 3%. In the others the lowest resonance moved by up to 60%, or was found on only one grid.", "The pure crystal was relaxed in each method, at 0 K and with no thermal expansion. HSE06's was relaxed in r²SCAN with the hybrid's change in the forces and stress added, as found in a supercell of 72 atoms.", "Its harmonic force constants come from moving each atom by ±0.02 Å, in r²SCAN in a supercell of 192 atoms. HSE06's and PBEsol's are those, plus the method's own difference from r²SCAN in 72 atoms. Each supercell has one k-point, away from Γ, and a cutoff of 420 eV. The dipoles' long-range part has VASP's Born charges in PBEsol, and the electronic permittivity in r²SCAN from our DFT code. It's multiplied by 1.01 in HSE06 and 0.92 in PBEsol, as fitted to their distant force constants.", "Its third- and fourth-order constants were fitted to the forces in small, randomly shaken supercells, in r²SCAN and in PBEsol. HSE06 has no fit of its own. It takes r²SCAN's, with the third order multiplied by 0.99, the ratio of the two methods' cubic forces in one shaken supercell.", "The conductivity is the lattice's alone, with three-phonon, four-phonon and natural isotope scattering, and is a mean over directions unless one is named. Relaxation times were summed over a mesh of 10,625 wavevectors, except in the three lowest branches, which our own script summed over 6,000 distinct ones that crowd towards Γ. There the three- and four-phonon rates are interpolated, with the three-phonon ones near Γ calculated on meshes two and four times as fine. For longer waves than were calculated, both are taken to fall as the square of the frequency. What the full solution of the Boltzmann equation adds to the relaxation times' result was taken from a mesh of 2,025 wavevectors, and the tunnelling between branches was added."], "known_error": "This method missed our pass mark against measurements at 300 K. For 11 impurities that give few free carriers, r²SCAN's added thermal resistivity is typically off by a factor of 1.6, either way, where the mark was 1.5. The worst three are off by 2.5 to 3, and the conductivity itself typically by 22%. Of 21 pairs of their samples that differ clearly, 15 are in the right order. A twelfth impurity gave no result. It's much worse for dopants that give free carriers. For five in Si, 3C-SiC and GaN, the measured added resistivity is typically four times r²SCAN's, and can be far more, probably because the carriers' own scattering is left out. So these values aren't those of a crystal with that many free carriers. The change in the force constants is cut off beyond the nearest atoms, in every method alike. Against r²SCAN's own forces for a frozen sound wave, on ten dopants, that put the bonds' part of the scattering off by about 10% in the middle of the acoustic band, and by a typical factor of 1.5 (2.7 at worst) at the lowest frequencies tested, either way. Against published calculations of 12 defects, r²SCAN's added resistivity is within 40% for nine. For three shallow dopants it's about two to four times smaller than theirs, which we haven't explained."}, "results": {"r²SCAN": {"mean_conductivity_at_300_K_without_free_carriers_W_per_m_K": {"pure": 339, "1e17 per cm³": 339, "1e18 per cm³": 334, "1e19 per cm³": 298, "1e20 per cm³": 176, "1e21 per cm³": 65.1}, "defects_per_cm3_that_lower_it_by": {"a tenth": 7.9e+18, "half": 1.1e+20}, "with_1e20_defects_per_cm3": {"fall_at_300_K_percent": 48, "added_thermal_resistivity_at_300_K_m_K_per_kW": 2.7, "conductivity_at_300_K_with_part_of_the_scattering_W_per_m_K": {"the change of mass alone": 294, "the change of the bonds alone": 172}, "other_conductivities_W_per_m_K": {"across c, at 300 K": {"pure": 347, "with_defects": 177}, "along c, at 300 K": {"pure": 324, "with_defects": 172}, "at 200 K": {"pure": 724, "with_defects": 274}, "at 400 K": {"pure": 219, "with_defects": 132}, "at 600 K": {"pure": 129, "with_defects": 90.8}, "with boundaries that limit free paths to 20 nm, at 300 K": {"pure": 36.8, "with_defects": 27.3}, "with boundaries that limit free paths to 100 nm, at 300 K": {"pure": 103, "with_defects": 56.9}, "with boundaries that limit free paths to 1000 nm, at 300 K": {"pure": 227, "with_defects": 106}}, "below_which_half_of_the_heat_is_carried_by_relaxation_times_at_300_K": {"frequency_THz": {"pure": 5.4}, "free_path_nm": {"pure": 280}}, "mean_scattering_rates_of_phonons_at_300_K_per_ns": {"2 THz": {"by_the_defects": 0.38, "by_their_mass_alone": 0.033, "by_their_bonds_alone": 0.36, "in_the_pure_crystal": 3.2}, "3 THz": {"by_the_defects": 2.1, "by_their_mass_alone": 0.16, "by_their_bonds_alone": 2.1, "in_the_pure_crystal": 7.0}, "4 THz": {"by_the_defects": 7.7, "by_their_mass_alone": 0.51, "by_their_bonds_alone": 8.1, "in_the_pure_crystal": 13}, "6 THz": {"by_the_defects": 95, "by_their_mass_alone": 2.7, "by_their_bonds_alone": 110, "in_the_pure_crystal": 32}, "8 THz": {"by_the_defects": 130, "by_their_mass_alone": 15, "by_their_bonds_alone": 130, "in_the_pure_crystal": 63}, "12 THz": {"by_the_defects": 140, "by_their_mass_alone": 57, "by_their_bonds_alone": 130, "in_the_pure_crystal": 150}}}, "lowest_resonance": {"frequency_THz": 6.7}, "the_guest's_neighbours": [{"to": "1 N", "distance_Å": 1.58, "stretching_constant_eV_per_Å2": 3.8}, {"to": "2 N", "distance_Å": 1.6, "stretching_constant_eV_per_Å2": 3.7}, {"to": "2 Al", "distance_Å": 2.22, "stretching_constant_eV_per_Å2": 3.5}, {"to": "1 N", "distance_Å": 3.11, "stretching_constant_eV_per_Å2": -0.2}], "Al's_neighbours_in_the_pure_crystal": [{"to": "3 N", "distance_Å": 1.89, "stretching_constant_eV_per_Å2": 9.0}, {"to": "1 N", "distance_Å": 1.9, "stretching_constant_eV_per_Å2": 8.2}], "principal_stiffnesses_against_moving_that_atom_alone_eV_per_Å2": {"C": [16.4, 18.6, 22.4], "Al in the pure crystal": [20.8, 23.0, 23.0]}}, "HSE06": {"mean_conductivity_at_300_K_without_free_carriers_W_per_m_K": {"pure": 334, "1e17 per cm³": 334, "1e18 per cm³": 329, "1e19 per cm³": 293, "1e20 per cm³": 171, "1e21 per cm³": 62.9}, "defects_per_cm3_that_lower_it_by": {"a tenth": 7.7e+18, "half": 1.1e+20}, "with_1e20_defects_per_cm3": {"fall_at_300_K_percent": 49, "added_thermal_resistivity_at_300_K_m_K_per_kW": 2.9, "conductivity_at_300_K_with_part_of_the_scattering_W_per_m_K": {"the change of mass alone": 291, "the change of the bonds alone": 169}, "other_conductivities_W_per_m_K": {"across c, at 300 K": {"pure": 342, "with_defects": 172}, "along c, at 300 K": {"pure": 320, "with_defects": 169}, "at 200 K": {"pure": 712, "with_defects": 265}, "at 400 K": {"pure": 216, "with_defects": 129}, "at 600 K": {"pure": 127, "with_defects": 89.1}, "with boundaries that limit free paths to 20 nm, at 300 K": {"pure": 36.8, "with_defects": 27.2}, "with boundaries that limit free paths to 100 nm, at 300 K": {"pure": 102, "with_defects": 56.0}, "with boundaries that limit free paths to 1000 nm, at 300 K": {"pure": 224, "with_defects": 103}}, "below_which_half_of_the_heat_is_carried_by_relaxation_times_at_300_K": {"frequency_THz": {"pure": 5.3}, "free_path_nm": {"pure": 280}}, "mean_scattering_rates_of_phonons_at_300_K_per_ns": {"2 THz": {"by_the_defects": 0.41, "by_their_mass_alone": 0.034, "by_their_bonds_alone": 0.4, "in_the_pure_crystal": 3.3}, "3 THz": {"by_the_defects": 2.3, "by_their_mass_alone": 0.17, "by_their_bonds_alone": 2.3, "in_the_pure_crystal": 7.1}, "4 THz": {"by_the_defects": 8.6, "by_their_mass_alone": 0.52, "by_their_bonds_alone": 8.9, "in_the_pure_crystal": 14}, "6 THz": {"by_the_defects": 110, "by_their_mass_alone": 2.7, "by_their_bonds_alone": 120, "in_the_pure_crystal": 32}, "8 THz": {"by_the_defects": 130, "by_their_mass_alone": 16, "by_their_bonds_alone": 130, "in_the_pure_crystal": 65}, "12 THz": {"by_the_defects": 140, "by_their_mass_alone": 57, "by_their_bonds_alone": 130, "in_the_pure_crystal": 150}}}, "lowest_resonance": {"frequency_THz": 6.5}, "the_guest's_neighbours": [{"to": "1 N", "distance_Å": 1.56, "stretching_constant_eV_per_Å2": 6.0}, {"to": "2 N", "distance_Å": 1.58, "stretching_constant_eV_per_Å2": 5.5}, {"to": "2 Al", "distance_Å": 2.23, "stretching_constant_eV_per_Å2": 3.4}, {"to": "1 N", "distance_Å": 3.14, "stretching_constant_eV_per_Å2": -0.3}], "Al's_neighbours_in_the_pure_crystal": [{"to": "3 N", "distance_Å": 1.89, "stretching_constant_eV_per_Å2": 8.8}, {"to": "1 N", "distance_Å": 1.9, "stretching_constant_eV_per_Å2": 7.9}], "principal_stiffnesses_against_moving_that_atom_alone_eV_per_Å2": {"C": [19.8, 21.6, 23.4], "Al in the pure crystal": [20.6, 22.8, 22.8]}}, "PBEsol": {"mean_conductivity_at_300_K_without_free_carriers_W_per_m_K": {"pure": 308, "1e17 per cm³": 308, "1e18 per cm³": 304, "1e19 per cm³": 270, "1e20 per cm³": 158, "1e21 per cm³": 57.8}, "defects_per_cm3_that_lower_it_by": {"a tenth": 7.7e+18, "half": 1.1e+20}, "with_1e20_defects_per_cm3": {"fall_at_300_K_percent": 49, "added_thermal_resistivity_at_300_K_m_K_per_kW": 3.1, "conductivity_at_300_K_with_part_of_the_scattering_W_per_m_K": {"the change of mass alone": 268, "the change of the bonds alone": 156}, "other_conductivities_W_per_m_K": {"across c, at 300 K": {"pure": 314, "with_defects": 159}, "along c, at 300 K": {"pure": 297, "with_defects": 155}, "at 200 K": {"pure": 644, "with_defects": 240}, "at 400 K": {"pure": 201, "with_defects": 120}, "at 600 K": {"pure": 118, "with_defects": 83.1}, "with boundaries that limit free paths to 20 nm, at 300 K": {"pure": 35.5, "with_defects": 26.3}, "with boundaries that limit free paths to 100 nm, at 300 K": {"pure": 97.6, "with_defects": 53.9}, "with boundaries that limit free paths to 1000 nm, at 300 K": {"pure": 211, "with_defects": 98.4}}, "below_which_half_of_the_heat_is_carried_by_relaxation_times_at_300_K": {"frequency_THz": {"pure": 5.2}, "free_path_nm": {"pure": 260}}, "mean_scattering_rates_of_phonons_at_300_K_per_ns": {"2 THz": {"by_the_defects": 0.46, "by_their_mass_alone": 0.039, "by_their_bonds_alone": 0.44, "in_the_pure_crystal": 3.7}, "3 THz": {"by_the_defects": 2.6, "by_their_mass_alone": 0.19, "by_their_bonds_alone": 2.6, "in_the_pure_crystal": 7.8}, "4 THz": {"by_the_defects": 9.9, "by_their_mass_alone": 0.6, "by_their_bonds_alone": 10, "in_the_pure_crystal": 15}, "6 THz": {"by_the_defects": 120, "by_their_mass_alone": 3.3, "by_their_bonds_alone": 130, "in_the_pure_crystal": 36}, "8 THz": {"by_the_defects": 140, "by_their_mass_alone": 19, "by_their_bonds_alone": 140, "in_the_pure_crystal": 70}, "12 THz": {"by_the_defects": 140, "by_their_mass_alone": 62, "by_their_bonds_alone": 120, "in_the_pure_crystal": 180}}}, "lowest_resonance": {"frequency_THz": 6.0}, "the_guest's_neighbours": [{"to": "1 N", "distance_Å": 1.55, "stretching_constant_eV_per_Å2": 5.8}, {"to": "2 N", "distance_Å": 1.58, "stretching_constant_eV_per_Å2": 5.0}, {"to": "2 Al", "distance_Å": 2.24, "stretching_constant_eV_per_Å2": 3.1}, {"to": "1 N", "distance_Å": 3.12, "stretching_constant_eV_per_Å2": -0.3}], "Al's_neighbours_in_the_pure_crystal": [{"to": "3 N", "distance_Å": 1.89, "stretching_constant_eV_per_Å2": 8.8}, {"to": "1 N", "distance_Å": 1.9, "stretching_constant_eV_per_Å2": 7.9}], "principal_stiffnesses_against_moving_that_atom_alone_eV_per_Å2": {"C": [18.6, 19.3, 21.7], "Al in the pure crystal": [19.6, 21.8, 21.8]}}}, "agreement": "At 300 K, 1e20 of these defects per cm³ lower the mean conductivity by 48% in r²SCAN, 49% in HSE06 and 49% in PBEsol. So the methods agree closely on the added resistivity, whose largest value is 1.13 times the smallest. Beside that of the Al that it replaces, the guest's mean stiffness is 14% lower in r²SCAN, 2% lower in HSE06 and 6% lower in PBEsol. In every method the change of the bonds alone scatters more than that of mass. The lowest resonance is at 6.7 THz in r²SCAN, 6.5 THz in HSE06 and 6.0 THz in PBEsol.", "structure": {"host": {"cell_in_Å": {"r²SCAN": {"a": 3.105, "c": 4.976}, "HSE06": {"a": 3.104, "c": 4.975}, "PBEsol": {"a": 3.113, "c": 4.982}}, "sites_in_r²SCAN": [["Al", "2b", 0.3333, 0.6667, 0.0017], ["N", "2b", 0.3333, 0.6667, 0.3833]], "starting_structure": "a measured one from the Crystallography Open Database"}, "the_guest's_place_in_r²SCAN_as_fractions_of_the_cell": [0.681, 0.841, 0.061], "nearby_atoms_in_r²SCAN_in_Å_from_the_guest_with_x_along_a_and_y_in_the_plane_of_a_and_b": [["C", 0.0, 0.0, 0.0], ["N", -0.67, -0.39, 1.38], ["N", 0.59, -1.24, -0.82], ["N", -0.78, 1.13, -0.82], ["Al", 2.18, -0.36, -0.23], ["Al", 0.78, 2.07, -0.23], ["Al", 0.79, -1.34, 2.19], ["Al", -0.77, 1.35, 2.19], ["N", 2.37, 1.37, -0.92], ["N", 2.35, -0.45, 1.66], ["N", 0.78, 2.26, 1.66], ["N", -2.57, -1.48, -0.92], ["Al", 0.67, -1.33, -2.74], ["Al", -0.82, 1.24, -2.74], ["Al", -2.35, 2.11, -0.28], ["Al", 0.66, -3.09, -0.28], ["Al", -2.3, -1.33, 1.98]]}, "notes": {"on all the methods": ["These values are for this defect alone, spread at random, with no clusters or precipitates. The higher concentrations may be far more than the crystal can dissolve.", "A charged defect comes with free carriers or with other defects that balance its charge, and their own scattering is left out, as is any heat that carriers conduct. For a shallow dopant, the free carriers can scatter more than the dopant does.", "The charge's pull on the ions is included only within the supercell. In 16 tests in r²SCAN, carrying it on to 11 Å by Coulomb's law typically raised the added resistivity by about 10% (from −4 to +21%), so it's probably a little low here, unless other charges screen that pull. The rates at the lowest frequencies typically rose by half, and at most nearly threefold, while some others fell. In 56 more tests it moved the lowest resonance by over 10% in about a tenth, and at most by a factor of two.", "In r²SCAN the guest has moved 1.0 Å off the site of the Al that it replaces, so it isn't a plain substitution.", "Spin–orbit coupling is left out.", "In r²SCAN, the added resistivity at 1e20 per cm³ changes by 1.7% without the finest mesh of wavevectors, by relaxation times, and by 0.66% if the second neighbours' own force constants come from the strain alone.", "The pure crystal's own force constants and scattering rates were calculated once beforehand, in 203 core-hours, which the runs below leave out.", "VASP prints its BRMIX warning once in a charged cell's first, rough run, since that starts from neutral atoms' density. That one is harmless."]}, "run_times": ["r²SCAN relaxation in VASP, 2 runs (72 to 192 atoms): 445 to 909 s each on 32 vCPUs (AMD EPYC, Intel Xeon).", "r²SCAN relaxation in VASP (72 atoms): 52 s on 16 vCPUs (AMD EPYC).", "r²SCAN force constants in VASP, 2 runs (72 atoms): 389 to 3,188 s each on 16 vCPUs (AMD EPYC).", "the change in the force constants, and the supercell's stability, 4 runs: 1 to 2 s each on 4 vCPUs (AMD EPYC, Intel Xeon).", "r²SCAN force constants in VASP, 3 runs (192 atoms): 1,551 to 3,125 s each on 32 vCPUs (AMD EPYC, Intel Xeon).", "the T-matrix, and the Boltzmann equation in phono3py, 3 runs: 186 to 211 s each on 16 vCPUs (Intel Xeon).", "the scattering's phase shifts, for any resonances, 3 runs: 58 to 76 s each on 16 vCPUs (AMD EPYC, Intel Xeon).", "HSE06 relaxation in VASP (72 atoms): 510 s on 16 vCPUs (AMD EPYC).", "HSE06 force constants in VASP (72 atoms): 2,400 s on 16 vCPUs (AMD EPYC).", "PBEsol relaxation in VASP (72 atoms): 107 s on 16 vCPUs (AMD EPYC).", "PBEsol force constants in VASP (72 atoms): 716 s on 16 vCPUs (AMD EPYC)."]}